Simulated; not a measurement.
{"formula": "Sc3NiZn2", "space_group": "P4/mmm", "property": "relaxed structure and formation energy", "method": {"name": "r²SCAN", "program": "dft", "known_error": "On alloys and other crystals with few anions or none in our tests, it missed measured formation enthalpies by 0.05 eV per atom and volumes by 1.5% on average. Its competing phases and elements may have used any of our builds. Put on one zero, their energies agreed within 0.13 meV per atom in nine of ten, but about one magnetic run in fifty ended in another state."}, "notes": ["A learned potential took the relaxation's first steps, and DFT finished it. No distortion of lower symmetry was looked for, except any that an order of spins or orbitals brings, so the crystal may be unstable against one.", "The hull is built from a list of measured and predicted phases of these elements, in the same method. Most of those were relaxed by a learned potential and then loosely by DFT, which in a few left the potential's cell as it was.", "In our tests the cohesive energies of 22 transition metals missed by 0.4 eV per atom on average, and a compound carries its elements' errors in proportion.", "The states at the Fermi level are averaged over about 0.1 eV.", "A label such as Sc1 counts that element's sites, in the structure's order.", "The formation energy is relative to hcp Sc (ferromagnetic in r²SCAN, unlike the real metal; the moments lower that metal by about 40 meV per Sc atom), ferromagnetic fcc Ni and hcp Zn.", "Our list of phases has no other structure of this formula, so none was compared."], "structure": {"cell": {"a": 3.25, "c": 9.926}, "sites": [["Sc", "1a", 0, 0, 0], ["Sc", "2g", 0, 0, 0.3474], ["Ni", "1d", 0.5, 0.5, 0.5], ["Zn", "2h", 0.5, 0.5, 0.1718]], "relaxed_in": "r²SCAN", "before_relaxation": {"source": "a calculated one from the Alexandria database", "space_group": "P4/mmm", "cell": {"a": 3.28, "c": 9.956}, "sites": [["Sc", "1a", 0, 0, 0], ["Sc", "2g", 0, 0, 0.3472], ["Ni", "1d", 0.5, 0.5, 0.5], ["Zn", "2h", 0.5, 0.5, 0.1715]]}}, "values": {"formation_energy_eV_per_atom": -0.425, "energy_above_hull_meV_per_atom": 3, "cohesive_energy_eV_per_atom": 3.7, "band_gap_eV": 0.0, "states_at_fermi_level_per_eV_per_atom": 0.67, "unenhanced_sommerfeld_coefficient_mJ_per_K2_per_mol_of_atoms": 1.58, "density_g_per_cm3": 5.14, "volume_Å3_per_atom": 17.48, "magnetic_order": "none", "dimensions_of_bonding": 3, "is_polar": false, "nearest_neighbours_Å": {"Sc–Ni": 2.75, "Sc–Zn": 2.86}, "neighbours": {"Sc1": "8 Zn at 2.86 Å and 6 Sc (4 at 3.25 and 2 at 3.45 Å)", "Sc2": "4 Ni at 2.75 Å, 4 Zn at 2.88 Å and 6 Sc (1 at 3.03, 4 at 3.25 and 1 at 3.45 Å)", "Ni": "8 Sc at 2.75 Å, 4 Ni at 3.25 Å and 2 Zn at 3.26 Å", "Zn": "8 Sc (4 at 2.86 and 4 at 2.88 Å), 4 Zn at 3.25 Å and 1 Ni at 3.26 Å"}, "lowest_mixture_of_other_formulas": [{"formula": "Sc2NiZn", "space_group": "P4/mmm", "share_of_atoms": 0.667, "formation_energy_eV_per_atom": -0.438, "structure_is_from": "Alexandria"}, {"formula": "ScZn", "space_group": "Pm-3m", "share_of_atoms": 0.333, "formation_energy_eV_per_atom": -0.407, "structure_is_from": "the Materials Project"}], "energy_above_that_mixture_meV_per_atom": 3}, "notes_on_the_results": {"notes": ["The relaxed crystal is itself among the listed phases, one from Alexandria.", "No lower state came from starting with parallel or opposed spins."]}, "run_times": {"relaxation_and_ground_state": ["The learned potential PET-OMat, first guess at the structure, which DFT may not use (6 atoms): 10 s on 4 vCPUs (AMD EPYC).", "r²SCAN single point, 11 runs: from 7 s (6 atoms, 324 k-points, light settings) to 21 s (12 atoms, 162 k-points, spin-polarised, light settings) on 4 vCPUs (AMD EPYC), summing to 2.2 min.", "r²SCAN single point (12 atoms, 200 k-points, spin-polarised, light settings): 10 s on 16 vCPUs (AMD EPYC).", "r²SCAN relaxation (6 atoms, 384 k-points, 4 steps): 11 s on 4 vCPUs (AMD EPYC).", "r²SCAN single point with band energies (6 atoms, 432 k-points, bands at 205 k-points): 17 s on 4 vCPUs (AMD EPYC).", "Together these used 14 vCPU-minutes."]}}